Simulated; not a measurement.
{"formula": "ZrP5", "space_group": "P2_1/m", "property": "band gap", "method": {"name": "HSE06, without phonons or spin–orbit coupling", "program": "dft", "known_error": "In our tests HSE06 closed several narrow gaps, of up to 0.3 eV, and an optical one of 0.75 eV. A zero can also be false where the real crystal has a lower symmetry."}, "caution": "The crystal's structure or ground state is in some doubt; see the notes after the results.", "values": {"band_gap_eV": 0.0, "sizes_of_the_largest_moments_within_atomic_spheres_μB": {"Zr": 0.25}}, "structure": {"cell": {"a": 4.757, "b": 9.08, "c": 5.142, "beta": 101.65}, "sites": [["Zr", "2e", 0.0113, 0.25, 0.1618], ["P", "2e", 0.7483, 0.25, 0.617], ["P", "4f", 0.2736, 0.0266, 0.9091], ["P", "4f", 0.3808, 0.0982, 0.5366]], "relaxed_in": "r²SCAN", "starting_structure": "a calculated one from the Alexandria database"}, "ground_state": {"method": "r²SCAN", "program": "dft", "energy_above_hull_meV_per_atom": 82, "band_gap_eV": 0.0, "magnetic_order": "antiferromagnetic"}, "notes_on_the_results": {"notes": ["The valence and conduction bands overlap, by at least 0.58 eV.", "The remaining notes are on the crystal's structure and ground state.", "Only some starts reach its moments, and DFT often gives such a metal moments that the real one lacks, so this one's may not be real."]}, "run_times": {"this_property": ["HSE06 single point with band energies (24 atoms, 45 k-points, bands at 14 k-points, spin-polarised): 76 s on 32 vCPUs (Intel Xeon)."]}}